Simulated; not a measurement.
{"formula": "NiPdV2O8", "space_group": "P-3m1", "property": "electric field gradients and quadrupole couplings", "method": {"name": "r²SCAN+U (U = 2.4 eV on Ni and 1 eV on V)", "program": "our DFT code", "known_error": "In our tests on 74 crystals, none a known magnet or with a U, 83 quadrupole couplings lay typically 10% from the measured ones, but small ones can be far off, and in four salts with nearly degenerate d orbitals Fe's Mössbauer splittings were mostly 1.6 to 3 times too large."}, "notes": ["The gradients are for atoms at rest. Vzz is the tensor's principal value of largest size. A coupling is the size of eQVzz/h, for the isotope's tabulated quadrupole moment Q (Stone, IAEA, INDC(NDS)-0833, 2021). A site's number counts its element's sites in the structure's order.", "The gradient at Ni is less sure than the known error says. In our repeats of gradients over 0.3 × 10²¹ V/m² that passed our other checks, our DFT code's and VASP's sizes differed by over a quarter at 17 of 48 sites of Ni and 12 of 44 of Ir, against 4% of all others.", "The gradients are those of the magnetic state, whose order, uneven filling of the orbitals or slight distortion can give a site a gradient or an asymmetry that the structure's symmetry forbids. Where it makes a site's atoms differ, the largest is given. An NQR line leaves out the hyperfine field of that order, which would split it.", "The remaining notes are on the crystal's structure and ground state.", "In our tests on oxides of divalent Mn or Ni, the gap in r²SCAN with a U was mostly too narrow, by up to 1.8 eV.", "r²SCAN+U can choose the wrong magnetic order, or give one to a crystal that really has none."], "caution": "The crystal's structure or ground state is in some doubt; see the notes after the results.", "structure": {"cell": {"a": 5.577, "c": 5.512}, "sites": [["Ni", "1a", 0, 0, 0], ["Pd", "1b", 0, 0, 0.5], ["V", "2d", "1/3", "2/3", 0.1947], ["O", "2d", "1/3", "2/3", 0.9075], ["O", "6i", 0.154, 0.846, 0.2631]], "relaxed_in": "r²SCAN+U (U = 2.4 eV on Ni and 1 eV on V)", "starting_structure": "a calculated one from the Alexandria database"}, "values": {"sites": {"Ni": {"Vzz_1e21_V_per_m2": 0.27, "asymmetry": 0.0, "isotope": "61Ni", "quadrupole_coupling_size_MHz": 1.06, "highest_NQR_line_MHz": 0.531}, "Pd": {"Vzz_1e21_V_per_m2": null}, "V": {"Vzz_1e21_V_per_m2": 2.28, "asymmetry": 0.0, "Vzz_axis": "along c (towards a neighbouring O)", "isotope": "51V", "quadrupole_coupling_size_MHz": 2.86, "highest_NQR_line_MHz": 0.614}, "O1": {"Vzz_1e21_V_per_m2": 0.63, "asymmetry": 0.0, "isotope": "17O", "quadrupole_coupling_size_MHz": 0.393, "highest_NQR_line_MHz": 0.118}, "O2": {"Vzz_1e21_V_per_m2": 10.5, "asymmetry": 0.37, "isotope": "17O", "quadrupole_coupling_size_MHz": 6.49, "highest_NQR_line_MHz": 1.9}}}, "ground_state": {"method": "r²SCAN+U", "program": "our DFT code", "energy_above_hull_meV_per_atom": 133, "magnetic_order": "ferromagnetic", "kind_of_order_is_decided_in_this_method": false}, "notes_on_the_results": {"notes": ["In 10²¹ V/m², Vzz comes out as +0.21 (asymmetry 0.00) at Pd. That isn't given as a value, since it's what is left of large parts that cancel, on which our codes have disagreed.", "By Löwdin's projections, V's d orbitals hold 3.26 electrons, and dxy + dx²−y² − (dxz + dyz)/2 − dz² is −0.19, with z along the axis of Vzz. These counts move charge from anions to cations, so they compare only between sites with like neighbours, and to about 0.03 electron. A positive imbalance makes Vzz more positive, but uneven p orbitals, which aren't counted, often outweigh it.", "The remaining notes are on the crystal's structure and ground state.", "The magnetic order is undecided, since the lowest states are too close to rank with confidence.", "The gap depends on the order: in r²SCAN+U and on the same k-points, another state, with opposed spins and no net moment, has a gap that is 0.08 eV wider."]}, "run_times": {"this_property": ["Our DFT code, r²SCAN+U single point with electric field gradients (12 atoms, 384 k-points, spin-polarised): 46 s on 4 vCPUs (AMD EPYC).", "Our DFT code, r²SCAN+U single point (12 atoms, 384 k-points, spin-polarised): 50 s on 4 vCPUs (AMD EPYC).", "Together these used 6.4 vCPU-minutes."]}}